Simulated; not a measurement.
{"formula": "CuU2Si2O10(OH)2·6H2O", "space_group": "P-1", "property": "magnetic ground state among collinear orders", "method": {"name": "r²SCAN", "program": "dft", "known_error": "On insulators without a U in our tests, it told rightly whether a magnet has a net moment or is an antiferromagnet in 124 of 135, missed measured ordered moments by 0.4 μB on average, and gave an order to 9 of 22 that really have none. Its competing phases and elements may have used any of our builds. Put on one zero, their energies agreed within 0.13 meV per atom in nine of ten, but about one magnetic run in fifty ended in another state."}, "notes": ["The moments are spins alone, and a site's is that within a sphere whose radius is about 0.4 of its atom's shortest bond.", "A label such as O4 counts that element's sites, in the structure's order.", "The values with spin–orbit coupling rest on a further run, with no atom moved and the spins started along c. All the others leave it out."], "caution": "Some of these results are doubtful; see the notes after them.", "values": {"magnetic_order": "ferromagnetic", "kind_of_order_is_decided_in_this_method": false, "net_moment_μB_per_formula_unit": 1.0, "magnetisation_T": 0.03, "site_moments_μB": {"Cu": 0.73, "O4": 0.03}, "with_spin_orbit": {"sizes_of_spin_moments_μB": {"Cu": 0.73}, "net_spin_moment_μB_per_formula_unit": 1.0}, "without_it_on_the_same_k_points": {"sizes_of_spin_moments_μB": {"Cu": 0.73}, "net_spin_moment_μB_per_formula_unit": 1.0}, "list_of_orders": [{"order": "spins opposed in all of the Cu–Cu pairs at 6.64 Å, all at 7.05 Å and all at 9.29 Å", "energy_meV_per_magnetic_atom": -0.1}, {"order": "spins opposed in none of the Cu–Cu pairs at 6.64 Å, all at 7.05 Å and all at 9.29 Å", "energy_meV_per_magnetic_atom": -0.1}, {"order": "spins opposed in none of the Cu–Cu pairs at 6.64 Å, all at 7.05 Å and none at 9.29 Å", "energy_meV_per_magnetic_atom": -0.1}, {"order": "spins opposed in all of the Cu–Cu pairs at 6.64 Å, all at 7.05 Å and none at 9.29 Å", "energy_meV_per_magnetic_atom": -0.1}, {"order": "parallel spins", "energy_meV_per_magnetic_atom": 0}]}, "structure": {"cell": {"a": 6.641, "b": 7.055, "c": 9.293, "alpha": 69.67, "beta": 71.1, "gamma": 88.77}, "sites": [["Cu", "1a", 0, 0, 0], ["U", "2i", 0.3587, 0.2439, 0.5228], ["H", "2i", 0.0388, 0.7156, 0.8854], ["H", "2i", 0.12, 0.913, 0.2447], ["H", "2i", 0.2133, 0.7113, 0.9707], ["H", "2i", 0.1724, 0.3409, 0.2476], ["H", "2i", 0.3002, 0.8754, 0.1], ["H", "2i", 0.4061, 0.2065, 0.0233], ["H", "2i", 0.4728, 0.5983, 0.1279], ["Si", "2i", 0.141, 0.7374, 0.5511], ["O", "2i", 0.0011, 0.2126, 0.567], ["O", "2i", 0.0673, 0.7397, 0.9766], ["O", "2i", 0.022, 0.3271, 0.2588], ["O", "2i", 0.1988, 0.976, 0.1234], ["O", "2i", 0.3033, 0.566, 0.5275], ["O", "2i", 0.313, 0.9221, 0.516], ["O", "2i", 0.3011, 0.1435, 0.741], ["O", "2i", 0.4112, 0.35, 0.3029], ["O", "2i", 0.4552, 0.7141, 0.0392]], "relaxed_in": "r²SCAN", "starting_structure": "a calculated one from the Open Quantum Materials Database"}, "ground_state": {"method": "r²SCAN", "program": "dft", "energy_above_hull_meV_per_atom": 7}, "notes_on_the_results": {"notes": ["By their coarse meshes of k-points, the list's energies can be several meV off.", "The lowest orders that were compared lie within 1 meV per magnetic atom of each other, so in this method the crystal would order only below about 10 K, if at all, unless other pairs of spins couple more strongly.", "The magnetic order is undecided, since the lowest states are too close to rank with confidence. One of them has opposed spins and no net moment, and the values are for another.", "No state is clearly lower than this one, of those found from nine collinear starts. The list's distances and energies, per Cu, are from rougher runs with fewer k-points, on the structure relaxed from parallel spins. With the full k-points, and relaxed only where that promised a gain, the best other state lies 0.1 meV per Cu lower. That is so slight that parallel spins are shown by convention. The list leaves out further states, from 0.0 up.", "Without a U, the gap in r²SCAN of a compound with moments on an open d shell can be several times too narrow."]}}